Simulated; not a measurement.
{"formula": "PdSbAs2", "space_group": "C2/m", "property": "orbital make-up of the electronic states", "method": {"name": "r²SCAN, with Löwdin's projections of the states", "program": "our DFT code", "known_error": "In our tests on 61 crystals, our DFT code and VASP agreed within 0.05 eV on a centre and 1 point on a share nine times in ten, but another choice of orbitals often changes a share by 10 to 60% of itself, and typically moves a centre by 0.1 eV, or by 0.3 for an early metal's d and 0.7 for a metal's p."}, "notes": ["Our DFT code projects the states on free atoms' orbitals, made orthogonal by Löwdin's method, and our own script averages over energy, so counts and shares are approximate.", "A shell's centre is the mean energy of the middle 80% of its filled states, over all its element's atoms, and its marks are the means around their 10% and 90% points. Its count includes its share of the bonds, so a formally empty shell has one too.", "Energies are from the Fermi level, and states are counted down to −12 eV, or −17 for Sb 5s, Sb 5p, As 4s and As 4p. A shell may have gaps between its marks, so its centre is a mean and needn't be a level. Weight in a distant band can pull a mark far out, and the centre too.", "Densities of states are of both spins, and are converged to about 5%, except beside narrow peaks and in dips. Those at the Fermi level are averaged over about 0.1 eV, so beside a steep edge they take in its tail.", "The rest of the states lies in shells that aren't named, such as most elements' outer s, or in no orbital, as between the atoms. Most metals' empty p shells aren't projected on, so their neighbours' counts and shares take in part of that weight.", "These states are calculated without spin–orbit coupling, which would split Sb 5p."], "values": {"filled_shells": {"Pd 4d": {"electrons_per_atom": 9.2, "centre_eV": -3.46, "lower_mark_eV": -5.1, "upper_mark_eV": -2.0}, "Sb 5s": {"electrons_per_atom": 1.8, "centre_eV": -9.22, "lower_mark_eV": -11.1, "upper_mark_eV": -2.7}, "Sb 5p": {"electrons_per_atom": 3.0, "centre_eV": -3.49, "lower_mark_eV": -6.7, "upper_mark_eV": -0.6}, "As 4s": {"electrons_per_atom": 1.7, "centre_eV": -10.99, "lower_mark_eV": -14.0, "upper_mark_eV": -5.0}, "As 4p": {"electrons_per_atom": 3.3, "centre_eV": -3.72, "lower_mark_eV": -8.9, "upper_mark_eV": -1.1}}, "states_at_the_fermi_level_per_eV_per_atom": 0.34, "mean_states_per_eV_per_atom_in_ranges_from_the_fermi_level": {"−1.5 to 0 eV": 0.39, "−0.3 to 0 eV": 0.34, "0 to 0.3 eV": 0.37, "0 to 1.5 eV": 0.36}, "shares_at_the_fermi_level_percent": {"Sb 5p": 43, "As 4p": 25, "Pd 4d": 18, "As 4s": 4, "Sb 5s": 4, "the rest": 6}, "states_at_the_fermi_level_per_eV_per_atom_of_its_element": {"Pd 4d": 0.24, "Sb 5s": 0.052, "Sb 5p": 0.58, "As 4s": 0.03, "As 4p": 0.17}}, "structure": {"cell": {"a": 11.448, "b": 3.627, "c": 4.266, "beta": 109.23}, "sites": [["Pd", "2a", 0, 0, 0], ["Sb", "2d", 0, 0.5, 0.5], ["As", "4i", 0.232, 0, 0.1727]], "relaxed_in": "r²SCAN", "starting_structure": "a calculated one from the Alexandria database"}, "ground_state": {"method": "r²SCAN", "program": "our DFT code", "energy_above_hull_meV_per_atom": 92, "magnetic_order": "none"}, "notes_on_the_results": {"notes": ["Within 1.5 eV of the Fermi level the density of states, per eV and atom and averaged over about 0.1 eV, is highest (0.58) at the lower end of that range. Within 1.5 eV of the Fermi level it is lowest (0.31) at +0.50 eV."]}, "run_times": {"this_property": ["Our DFT code, r²SCAN single point with density of states (4 atoms, 900 k-points, 5,776-point k-mesh for the density of states): 27 s on 16 vCPUs (AMD EPYC)."]}}